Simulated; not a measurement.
{"formula": "C12H25NO13", "space_group": "P1", "property": "electric field gradients and quadrupole couplings", "method": {"name": "r²SCAN+rVV10", "program": "dft", "known_error": "In our tests on 74 crystals, 83 quadrupole couplings of various elements lay typically 10% from the measured ones, and within 25% four times in five, though small ones can be far off."}, "notes": ["The gradients are for atoms at rest. Vzz is the tensor's principal value of largest size. A coupling is the size of eQVzz/h, for the isotope's tabulated quadrupole moment Q (Stone, IAEA, INDC(NDS)-0833, 2021). A site's number counts its element's sites in the structure's order.", "Our tests had no ²H, and no ¹⁴N in a molecule. Where water or a CH₃, NH₃ or NH₄ group turns, a measured coupling is an average, and can be far smaller.", "The remaining notes are on the crystal's structure and ground state.", "In a crystal of molecules, the gap in r²SCAN+rVV10 was typically 35 to 45% narrower than by G₀W₀ in our tests."], "caution": "Some of these results are doubtful; see the notes after them.", "values": {"sites": {"C1": {"Vzz_1e21_V_per_m2": 4.16, "asymmetry": 0.33}, "C2": {"Vzz_1e21_V_per_m2": 3.77, "asymmetry": 0.35}, "C3": {"Vzz_1e21_V_per_m2": 3.34, "asymmetry": 0.24}, "C4": {"Vzz_1e21_V_per_m2": -3.79, "asymmetry": 0.77}, "C5": {"Vzz_1e21_V_per_m2": 4.02, "asymmetry": 0.12}, "C6": {"Vzz_1e21_V_per_m2": 3.34, "asymmetry": 0.29}, "C7": {"Vzz_1e21_V_per_m2": 4.2, "asymmetry": 0.17}, "C8": {"Vzz_1e21_V_per_m2": 3.38, "asymmetry": 0.15}, "C9": {"Vzz_1e21_V_per_m2": 3.56, "asymmetry": 0.18}, "C10": {"Vzz_1e21_V_per_m2": 3.03, "asymmetry": 0.12}, "C11": {"Vzz_1e21_V_per_m2": 3.14, "asymmetry": 0.32}, "C12": {"Vzz_1e21_V_per_m2": -4.22, "asymmetry": 0.77}, "H1": {"Vzz_1e21_V_per_m2": 2.68, "asymmetry": 0.07, "isotope": "2H", "quadrupole_coupling_size_MHz": 0.186, "highest_NQR_line_MHz": 0.142}, "H2": {"Vzz_1e21_V_per_m2": 2.59, "asymmetry": 0.03, "isotope": "2H", "quadrupole_coupling_size_MHz": 0.179, "highest_NQR_line_MHz": 0.135}, "H3": {"Vzz_1e21_V_per_m2": 3.38, "asymmetry": 0.15, "isotope": "2H", "quadrupole_coupling_size_MHz": 0.234, "highest_NQR_line_MHz": 0.184}, "H4": {"Vzz_1e21_V_per_m2": 2.98, "asymmetry": 0.13, "isotope": "2H", "quadrupole_coupling_size_MHz": 0.206, "highest_NQR_line_MHz": 0.161}, "H5": {"Vzz_1e21_V_per_m2": 2.73, "asymmetry": 0.17, "isotope": "2H", "quadrupole_coupling_size_MHz": 0.189, "highest_NQR_line_MHz": 0.149}, "H6": {"Vzz_1e21_V_per_m2": 3.37, "asymmetry": 0.14, "isotope": "2H", "quadrupole_coupling_size_MHz": 0.233, "highest_NQR_line_MHz": 0.183}, "H7": {"Vzz_1e21_V_per_m2": 2.66, "asymmetry": 0.1, "isotope": "2H", "quadrupole_coupling_size_MHz": 0.184, "highest_NQR_line_MHz": 0.142}, "H8": {"Vzz_1e21_V_per_m2": 3.38, "asymmetry": 0.17, "isotope": "2H", "quadrupole_coupling_size_MHz": 0.233, "highest_NQR_line_MHz": 0.185}, "H9": {"Vzz_1e21_V_per_m2": 4.06, "asymmetry": 0.11, "isotope": "2H", "quadrupole_coupling_size_MHz": 0.281, "highest_NQR_line_MHz": 0.218}, "H10": {"Vzz_1e21_V_per_m2": 2.52, "asymmetry": 0.03, "isotope": "2H", "quadrupole_coupling_size_MHz": 0.174, "highest_NQR_line_MHz": 0.132}, "H11": {"Vzz_1e21_V_per_m2": 2.52, "asymmetry": 0.05, "isotope": "2H", "quadrupole_coupling_size_MHz": 0.174, "highest_NQR_line_MHz": 0.133}, "H12": {"Vzz_1e21_V_per_m2": 2.55, "asymmetry": 0.07, "isotope": "2H", "quadrupole_coupling_size_MHz": 0.176, "highest_NQR_line_MHz": 0.135}, "H13": {"Vzz_1e21_V_per_m2": 2.7, "asymmetry": 0.1, "isotope": "2H", "quadrupole_coupling_size_MHz": 0.186, "highest_NQR_line_MHz": 0.144}, "H14": {"Vzz_1e21_V_per_m2": 2.57, "asymmetry": 0.07, "isotope": "2H", "quadrupole_coupling_size_MHz": 0.177, "highest_NQR_line_MHz": 0.136}, "H15": {"Vzz_1e21_V_per_m2": 3.67, "asymmetry": 0.13, "isotope": "2H", "quadrupole_coupling_size_MHz": 0.253, "highest_NQR_line_MHz": 0.198}, "H16": {"Vzz_1e21_V_per_m2": 3.26, "asymmetry": 0.18, "isotope": "2H", "quadrupole_coupling_size_MHz": 0.225, "highest_NQR_line_MHz": 0.179}, "H17": {"Vzz_1e21_V_per_m2": 3.55, "asymmetry": 0.18, "isotope": "2H", "quadrupole_coupling_size_MHz": 0.245, "highest_NQR_line_MHz": 0.195}, "H18": {"Vzz_1e21_V_per_m2": 2.54, "asymmetry": 0.07, "isotope": "2H", "quadrupole_coupling_size_MHz": 0.176, "highest_NQR_line_MHz": 0.135}, "H19": {"Vzz_1e21_V_per_m2": 2.95, "asymmetry": 0.18, "isotope": "2H", "quadrupole_coupling_size_MHz": 0.204, "highest_NQR_line_MHz": 0.162}, "H20": {"Vzz_1e21_V_per_m2": 2.56, "asymmetry": 0.05, "isotope": "2H", "quadrupole_coupling_size_MHz": 0.177, "highest_NQR_line_MHz": 0.135}, "H21": {"Vzz_1e21_V_per_m2": 3.06, "asymmetry": 0.08, "isotope": "2H", "quadrupole_coupling_size_MHz": 0.212, "highest_NQR_line_MHz": 0.163}, "H22": {"Vzz_1e21_V_per_m2": 3.26, "asymmetry": 0.16, "isotope": "2H", "quadrupole_coupling_size_MHz": 0.225, "highest_NQR_line_MHz": 0.178}, "H23": {"Vzz_1e21_V_per_m2": 2.66, "asymmetry": 0.07, "isotope": "2H", "quadrupole_coupling_size_MHz": 0.183, "highest_NQR_line_MHz": 0.141}, "H24": {"Vzz_1e21_V_per_m2": 3.25, "asymmetry": 0.07, "isotope": "2H", "quadrupole_coupling_size_MHz": 0.225, "highest_NQR_line_MHz": 0.173}, "H25": {"Vzz_1e21_V_per_m2": 2.55, "asymmetry": 0.05, "isotope": "2H", "quadrupole_coupling_size_MHz": 0.176, "highest_NQR_line_MHz": 0.135}, "O1": {"Vzz_1e21_V_per_m2": 18.0, "asymmetry": 0.79, "isotope": "17O", "quadrupole_coupling_size_MHz": 11.1, "highest_NQR_line_MHz": 3.05}, "O2": {"Vzz_1e21_V_per_m2": -16.0, "asymmetry": 1.0, "isotope": "17O", "quadrupole_coupling_size_MHz": 9.88, "highest_NQR_line_MHz": 2.62}, "O3": {"Vzz_1e21_V_per_m2": -18.2, "asymmetry": 0.93, "isotope": "17O", "quadrupole_coupling_size_MHz": 11.3, "highest_NQR_line_MHz": 3.02}, "O4": {"Vzz_1e21_V_per_m2": 14.4, "asymmetry": 0.98, "isotope": "17O", "quadrupole_coupling_size_MHz": 8.9, "highest_NQR_line_MHz": 2.36}, "O5": {"Vzz_1e21_V_per_m2": -14.2, "asymmetry": 0.88, "isotope": "17O", "quadrupole_coupling_size_MHz": 8.81, "highest_NQR_line_MHz": 2.37}, "O6": {"Vzz_1e21_V_per_m2": -16.7, "asymmetry": 0.9, "isotope": "17O", "quadrupole_coupling_size_MHz": 10.4, "highest_NQR_line_MHz": 2.79}, "O7": {"Vzz_1e21_V_per_m2": -16.3, "asymmetry": 0.98, "isotope": "17O", "quadrupole_coupling_size_MHz": 10.1, "highest_NQR_line_MHz": 2.68}, "O8": {"Vzz_1e21_V_per_m2": -16.5, "asymmetry": 0.9, "isotope": "17O", "quadrupole_coupling_size_MHz": 10.2, "highest_NQR_line_MHz": 2.74}, "O9": {"Vzz_1e21_V_per_m2": 15.6, "asymmetry": 0.92, "isotope": "17O", "quadrupole_coupling_size_MHz": 9.64, "highest_NQR_line_MHz": 2.58}, "O10": {"Vzz_1e21_V_per_m2": -12.9, "asymmetry": 0.62, "isotope": "17O", "quadrupole_coupling_size_MHz": 8.01, "highest_NQR_line_MHz": 2.26}, "O11": {"Vzz_1e21_V_per_m2": -18.3, "asymmetry": 0.89, "isotope": "17O", "quadrupole_coupling_size_MHz": 11.3, "highest_NQR_line_MHz": 3.05}, "O12": {"Vzz_1e21_V_per_m2": -16.4, "asymmetry": 0.93, "isotope": "17O", "quadrupole_coupling_size_MHz": 10.2, "highest_NQR_line_MHz": 2.72}, "O13": {"Vzz_1e21_V_per_m2": -10.5, "asymmetry": 1.0, "isotope": "17O", "quadrupole_coupling_size_MHz": 6.5, "highest_NQR_line_MHz": 1.72}, "N": {"Vzz_1e21_V_per_m2": -5.26, "asymmetry": 0.36, "Vzz_axis": "at 89° to the line to its nearest atom, an H", "isotope": "14N", "quadrupole_coupling_size_MHz": 2.6, "highest_NQR_line_MHz": 2.18}}}, "structure": {"cell": {"a": 6.841, "b": 7.597, "c": 8.575, "alpha": 79, "beta": 72.21, "gamma": 67.59}, "sites": [["C", "1a", 0, 0, 0], ["C", "1a", 0.0145, 0.7992, 0.0746], ["C", "1a", 0.1044, 0.3586, 0.4402], ["C", "1a", 0.2043, 0.1994, 0.5612], ["C", "1a", 0.4251, 0.9042, 0.458], ["C", "1a", 0.4465, 0.1691, 0.5489], ["C", "1a", 0.4449, 0.6972, 0.4767], ["C", "1a", 0.5571, 0.9538, 0.5456], ["C", "1a", 0.7238, 0.3662, 0.8964], ["C", "1a", 0.815, 0.3489, 0.0424], ["C", "1a", 0.8583, 0.1471, 0.1261], ["C", "1a", 0.8808, 0.2147, 0.7789], ["H", "1a", 0.1138, 0.4925, 0.4612], ["H", "1a", 0.1625, 0.0105, 0.9543], ["H", "1a", 0.158, 0.2338, 0.2468], ["H", "1a", 0.2224, 0.5513, 0.1589], ["H", "1a", 0.2296, 0.6627, 0.6824], ["H", "1a", 0.3305, 0.7362, 0.0754], ["H", "1a", 0.3417, 0.679, 0.4099], ["H", "1a", 0.4409, 0.3696, 0.6662], ["H", "1a", 0.4869, 0.0556, 0.9029], ["H", "1a", 0.4749, 0.944, 0.3255], ["H", "1a", 0.5131, 0.2393, 0.4315], ["H", "1a", 0.531, 0.8908, 0.6733], ["H", "1a", 0.6143, 0.6144, 0.4204], ["H", "1a", 0.5682, 0.3397, 0.9423], ["H", "1a", 0.614, 0.9085, 0.0215], ["H", "1a", 0.5742, 0.5857, 0.7595], ["H", "1a", 0.7313, 0.5756, 0.1511], ["H", "1a", 0.6997, 0.1267, 0.1799], ["H", "1a", 0.8646, 0.835, 0.5505], ["H", "1a", 0.8142, 0.215, 0.6784], ["H", "1a", 0.8746, 0.6595, 0.766], ["H", "1a", 0.9122, 0.0413, 0.3404], ["H", "1a", 0.9313, 0.3775, 0.4621], ["H", "1a", 0.9264, 0.8451, 0.776], ["H", "1a", 0.9706, 0.376, 0.9973], ["O", "1a", 0.0825, 0.2422, 0.7234], ["O", "1a", 0.2188, 0.3172, 0.2761], ["O", "1a", 0.204, 0.0232, 0.526], ["O", "1a", 0.3922, 0.6201, 0.6439], ["O", "1a", 0.4699, 0.9677, 0.9998], ["O", "1a", 0.4788, 0.2305, 0.6811], ["O", "1a", 0.6654, 0.4804, 0.1568], ["O", "1a", 0.6891, 0.5525, 0.8171], ["O", "1a", 0.7828, 0.8925, 0.4654], ["O", "1a", 0.8522, 0.7504, 0.1014], ["O", "1a", 0.9011, 0.0326, 0.8672], ["O", "1a", 0.9651, 0.1256, 0.2491], ["O", "1a", 0.9682, 0.737, 0.7106], ["N", "1a", 0.2033, 0.6877, 0.1064]], "relaxed_in": "r²SCAN+rVV10", "starting_structure": "a measured one from the Crystallography Open Database"}, "ground_state": {"method": "r²SCAN+rVV10", "program": "dft", "energy_above_hull_meV_per_atom": 193, "magnetic_order": "none"}, "notes_on_the_results": {"notes": ["By Löwdin's projections, N's p orbital along the axis of Vzz holds 1.59 electrons, and the two across it 1.30 each on average. These counts move charge from anions to cations, so they compare only between sites with like neighbours, and to about 0.03 electron. In our tests such counts followed large changes of a gradient, but not always those of about 10%.", "Where the asymmetry is near 1, Vzz's sign and axis say little."]}, "run_times": {"this_property": ["r²SCAN+rVV10 single point with electric field gradients (51 atoms, 120 k-points): 31 s on 16 vCPUs (AMD EPYC).", "r²SCAN+rVV10 single point (51 atoms, 120 k-points): 40 s on 16 vCPUs (AMD EPYC).", "Together these used 19 vCPU-minutes."]}}